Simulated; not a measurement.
{"formula": "V3O7", "space_group": "C2/c", "property": "relaxed structure and formation energy", "method": {"name": "r²SCAN+U (U = 1 eV on V)", "program": "dft", "known_error": "On oxides and halides with a U in our tests, it missed measured formation enthalpies by 0.03 eV per atom and volumes by 1% on average. Its competing phases and elements may have used any of our builds. Put on one zero, their energies agreed within 0.13 meV per atom in nine of ten, but about one magnetic run in fifty ended in another state."}, "notes": ["A learned potential took the relaxation's first steps, and DFT finished it. No distortion of lower symmetry was looked for, except any that an order of spins or orbitals brings, so the crystal may be unstable against one.", "The hull is built from a list of measured and predicted phases of these elements, in the same method. Most of those were relaxed by a learned potential and then loosely by DFT, which in a few left the potential's cell as it was.", "The energies of the metals with a U, and of O₂, F₂ and Cl₂, each have a shift that is fitted to measured formation enthalpies.", "A label such as V1 counts that element's sites, in the structure's order.", "The formation energy is relative to V's fitted energy and O₂'s fitted energy.", "In our tests on six oxides and oxyhalides of Ti or V with one d electron, the gap in r²SCAN with a U was 0.1 to 0.7 eV too narrow in three, but about 0.8 too wide in the three whose measured gaps are only 0.1 to 0.2 eV.", "r²SCAN+U can choose the wrong magnetic order, or give one to a crystal that really has none.", "A U can give moments to a compound with one d electron that really has none, as it does the metal SrVO₃, and VO₂, whose ions really pair."], "caution": "Some of these results are doubtful; see the notes after them.", "structure": {"cell": {"a": 22.075, "b": 3.654, "c": 18.294, "beta": 95.71}, "sites": [["V", "4e", 0, 0.1915, 0.25], ["V", "8f", 0.0315, 0.2514, 0.4445], ["V", "8f", 0.1614, 0.2544, 0.2542], ["V", "8f", 0.1702, 0.2454, 0.6241], ["V", "8f", 0.195, 0.186, 0.4404], ["O", "4e", 0, 0.7455, 0.25], ["O", "8f", 0.0026, 0.2481, 0.1405], ["O", "8f", 0.0238, 0.2501, 0.9744], ["O", "8f", 0.0891, 0.251, 0.2668], ["O", "8f", 0.1019, 0.2442, 0.5906], ["O", "8f", 0.1058, 0.2461, 0.4362], ["O", "8f", 0.1722, 0.2467, 0.7311], ["O", "8f", 0.183, 0.2536, 0.1529], ["O", "8f", 0.1929, 0.2603, 0.9396], ["O", "8f", 0.204, 0.2517, 0.3349], ["O", "8f", 0.2137, 0.2528, 0.5483]], "relaxed_in": "r²SCAN+U (U = 1 eV on V)", "before_relaxation": {"source": "a calculated one from the Materials Project", "space_group": "C2/c", "cell": {"a": 22.537, "b": 3.687, "c": 18.67, "beta": 95.22}, "sites": [["V", "4e", 0, 0.2145, 0.25], ["V", "8f", 0.0309, 0.2517, 0.445], ["V", "8f", 0.1612, 0.2511, 0.2539], ["V", "8f", 0.171, 0.2479, 0.6253], ["V", "8f", 0.1946, 0.2079, 0.4404], ["O", "4e", 0, 0.7409, 0.25], ["O", "8f", 0.0022, 0.248, 0.1405], ["O", "8f", 0.0224, 0.2511, 0.9748], ["O", "8f", 0.0894, 0.2518, 0.266], ["O", "8f", 0.1027, 0.2493, 0.5942], ["O", "8f", 0.1055, 0.2456, 0.438], ["O", "8f", 0.1734, 0.2501, 0.7322], ["O", "8f", 0.1844, 0.2522, 0.1549], ["O", "8f", 0.1949, 0.2687, 0.9414], ["O", "8f", 0.2027, 0.2488, 0.3348], ["O", "8f", 0.2136, 0.251, 0.5491]]}}, "values": {"formation_energy_eV_per_atom": -2.347, "energy_above_hull_meV_per_atom": 1, "band_gap_eV": 0.84, "gap_is_direct": false, "least_direct_gap_eV": 0.87, "density_g_per_cm3": 3.59, "volume_Å3_per_atom": 12.24, "magnetic_order": "ferromagnetic", "kind_of_order_is_decided_in_this_method": false, "net_moment_μB_per_formula_unit": 1.0, "dimensions_of_bonding": 3, "is_polar": false, "nearest_neighbours_Å": {"V–O": 1.57}, "neighbours": {"V1 and V5": "6 O (1 at 1.63 and 5 at 1.97 to 2.02 Å) [VO₆ octahedron, uneven bonds, angles 77 to 98°]", "V2 and V3": "5 O (2 at 1.63 to 1.67 and 3 at 1.89 to 2.01 Å, the nearest two 106 to 110° apart)", "V4": "5 O (1 at 1.57 and 4 at 1.76 to 1.95 Å) [distorted VO₅ square pyramid]", "O1, O4, O6 and O9": "2 V (1 at 1.63 to 1.66 and 1 at 1.97 to 2.02 Å) (162 to 180° apart)", "O2 and O10": "2 V (1 at 1.66 to 1.67 and 1 at 1.98 to 2.02 Å) (140 to 151° apart)", "O3 and O8": "3 V at 1.91 to 2.01 Å", "O5": "1 V at 1.57 Å", "O7": "3 V (1 at 1.89, 1 at 1.90 and 1 at 1.95 Å)", "O11": "3 V (1 at 1.76, 1 at 1.99 and 1 at 2.02 Å)"}, "shortest_distances_of_other_pairs_Å": {"V–V": 3.02}, "lowest_mixture_of_other_formulas": [{"formula": "V2O5", "space_group": "P4/n", "share_of_atoms": 0.525, "formation_energy_eV_per_atom": -2.296, "structure_is_from": "our own calculations"}, {"formula": "V6O13", "space_group": "C2/m", "share_of_atoms": 0.475, "formation_energy_eV_per_atom": -2.405, "structure_is_from": "the Materials Project"}], "energy_above_that_mixture_meV_per_atom": 1}, "measured": ["Measured: density 3.46 g/cm³ (single crystal, macroscopic density).", "Measured: density 3.61 g/cm³.", "Measured: formation enthalpy -2327.9 kJ/mol, or -2.4127 eV/atom (298 K).", "Measured: formation enthalpy -2327.9 kJ/mol (298 K)."], "notes_on_the_results": {"notes": ["Through its 6 O, V1 shares corners with 6 V (V–O–V 151 to 180°). Through their 5 O, V2 to V4 each share edges with 2 V, and corners with 4 V (V–O–V 123 to 171°). Through its 6 O, V5 shares an edge with 1 V, and corners with 6 V (V–O–V 123 to 177°).", "The V₂O₅ in the mixture lies 11 meV per atom below a measured form, which is in space group Pmmn (COD 2020756).", "Another structure of this formula, one from the Materials Project in space group I4/mmm, lies 9 meV per atom above the crystal.", "The relaxed crystal is itself among the listed phases, one from the Materials Project, and the Materials Project or the COD lists a sample in its space group.", "The magnetic order is undecided, since the lowest states are too close to rank with confidence.", "The gap depends on the order: in r²SCAN+U and on the same k-points, another state, with opposed spins and no net moment, has a gap that is 0.07 eV wider.", "Occupations of the d shells' natural orbitals, out of 1 for each spin, with U = 1 eV on V: V1, majority 0.95, 0.35, 0.29, 0.28, 0.24 and minority 0.31, 0.23, 0.21 × 2, 0.09; V2, majority 0.36, 0.35, 0.33, 0.30, 0.27 and minority 0.35, 0.33, 0.32, 0.29, 0.26; V3, majority 0.38, 0.36, 0.33, 0.30, 0.26 and minority 0.36, 0.34, 0.32, 0.30, 0.25; V4, majority 0.39, 0.35, 0.32 × 2, 0.23 and minority 0.39, 0.34, 0.32 × 2, 0.22. Other sites are left out.", "The electrons with a U may settle in several states, and this is the lowest that a search found in this cell.", "The band gap is indirect, from Γ to the zone-boundary point k = (1, 0, 0). At their nearest, the two edges' k-points lie 0.29 Å⁻¹ apart. Both edges of the gap belong to the majority spin. The least direct gap within one spin lies at the zone-boundary point k = (1, 0, 0). Here k is in the reciprocal axes of the conventional cell."]}, "run_times": {"relaxation_and_ground_state": ["The learned potential PET-OMat, first guess at the structure, which DFT may not use (60 atoms): 16 s on 4 vCPUs (AMD EPYC).", "r²SCAN+U single point, 27 runs: from 13 s (60 atoms, 40 k-points, light settings) to 6.5 min (60 atoms, 40 k-points, spin-polarised, light settings) on 16 vCPUs, summing to 44 min.", "r²SCAN+U single point, 4 runs (60 atoms, spin-polarised): from 33 s (12 k-points, light settings) to 2.0 min (20 k-points) on 4 vCPUs, summing to 5.8 min.", "r²SCAN+U single point, 2 runs (spin-polarised): 5 s (60 atoms, 80 k-points) and 6 s (120 atoms, 20 k-points, light settings) on one H100 GPU.", "r²SCAN+U search for the lowest filling of the orbitals, 2 runs (60 atoms, 5 k-points, spin-polarised, light settings): 31 s to 2.6 min each on 4 vCPUs (AMD EPYC).", "r²SCAN+U relaxation (60 atoms, 40 k-points, spin-polarised, 9 steps): 3.3 min on 16 vCPUs (Intel Xeon).", "r²SCAN+U single point with band energies (60 atoms, 80 k-points, bands at 73 k-points, spin-polarised): 2.8 min on 16 vCPUs (AMD EPYC).", "r²SCAN+U single point with band energies (60 atoms, 80 k-points, bands at 30 k-points, spin-polarised): 5 s on one H100 GPU.", "Together these used 14 vCPU-hours and 16 s of an H100."]}}